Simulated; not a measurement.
{"formula": "Y2O2(CN2)", "space_group": "P-3m1", "property": "surface energy and band edges", "of": {"face": "(1 0 -1 0)", "termination": "half a plane of CN2, with YO at 1.07 Å beneath it as cut"}, "method": {"name": "r²SCAN on a slab, with HSE06 for the band edges that are marked so", "program": "dft", "known_error": "In our tests on ten faces, ionisation energies were on average 0.4 eV off in HSE06 and 0.8 in r²SCAN, and up to 1.1 and 1.7 too low (MgO), and seven faces' affinities 0.3 and 0.4 eV off on average, and up to 0.9 and 1.2; the surface energy is untested."}, "notes": ["The band edges are the crystal's own, and leave out the face's states in the gap.", "The cut leaves half of one plane on each side, and a face that ends in a whole plane can have very different values.", "The cut breaks 9.9 Y–N (2.56 Å) and 6.6 Y–O (2.22 Å) bonds per nm², for the two new faces together.", "The slab is bare and stoichiometric. A learned potential (PET-OMat) chose its cut and starting positions, from which r²SCAN relaxed it, with its middle held. A reconstruction may have been missed.", "The remaining notes are on the crystal's structure and ground state.", "The gap in r²SCAN is typically 20 to 30% too narrow, by our tests."], "values": {"surface_energy_J_per_m2": 1.17, "ionisation_energy_eV": 5.97, "electron_affinity_eV": 1.6, "ionisation_energy_hse06_eV": 6.53, "electron_affinity_hse06_eV": 1.33, "gap_at_face_eV": 3.24, "filled_surface_states_above_valence_top_eV": 0.5, "empty_surface_states_below_conduction_bottom_eV": 0.63, "tensile_surface_stress_averaged_over_directions_N_per_m": -0.2, "outer_atoms_move_out_from_slab_middle_A": {"C": -0.26, "N": {"least": -0.6, "greatest": 0.07}}}, "structure": {"cell": {"a": 3.708, "c": 8.18}, "sites": [["Y", "2d", "1/3", "2/3", 0.3226], ["C", "1a", 0, 0, 0], ["O", "2d", "1/3", "2/3", 0.6033], ["N", "2c", 0, 0, 0.15]], "relaxed_in": "r²SCAN", "starting_structure": "a calculated one from the Materials Project", "slab": {"atoms": 84, "thickness_A": 19.3, "surface_cell": {"a": 7.42, "b": 8.98, "gamma": 65.6}}}, "ground_state": {"method": "r²SCAN", "program": "dft", "energy_above_hull_meV_per_atom": 0, "magnetic_order": "none"}, "run_times": {"this_property": ["The learned potential PET-OMat, first guess at the structure, which DFT may not use (7 atoms): 13 s on 4 vCPUs (AMD EPYC).", "The learned potential PET-OMat, screening and relaxations of candidate slabs, 3 runs (at most 128 atoms): from 34 s (1 face) to 9.2 min (12 faces) on 16 vCPUs (AMD EPYC), summing to 12 min.", "r²SCAN relaxation in a fixed cell, 5 runs (cell with vacuum): from 6 s (21 atoms, 25 k-points, 2 steps) to 38 s (84 atoms, 9 k-points, 6 steps) on 16 vCPUs (AMD EPYC), summing to 1.8 min.", "r²SCAN relaxation in a fixed cell (14 atoms, 25 k-points, cell with vacuum, 6 steps): 9 s on 4 vCPUs (AMD EPYC).", "r²SCAN single point, 9 runs: from 4 s (7 atoms, 108 k-points) to 29 s (56 atoms, 4 k-points, cell with vacuum) on 4 vCPUs (AMD EPYC), summing to 1.9 min.", "r²SCAN single point, 3 runs (cell with vacuum): from 14 s (56 atoms, 9 k-points) to 25 s (84 atoms, 9 k-points) on 16 vCPUs (AMD EPYC), summing to 57 s.", "r²SCAN single point with band energies, 2 runs (cell with vacuum): 37 s (42 atoms, 18 k-points, bands at 32 k-points) and 53 s (84 atoms, 9 k-points, bands at 13 k-points) on 16 vCPUs (AMD EPYC).", "r²SCAN single point with band energies, 3 runs: from 5 s (7 atoms, 75 k-points, bands at 1 k-point) to 16 s (21 atoms, 36 k-points, bands at 16 k-points, cell with vacuum) on 4 vCPUs (AMD EPYC), summing to 26 s.", "HSE06 single point with band energies (7 atoms, 75 k-points, bands at 2 k-points): 7 s on 16 vCPUs (AMD EPYC).", "HSE06 single point, 3 runs (cell with vacuum): from 18 s (14 atoms, 16 k-points) to 13 min (56 atoms, 4 k-points) on 16 vCPUs (AMD EPYC), summing to 18 min.", "Together these used 9.4 vCPU-hours.", "These runs were for 3 cuts of its faces together."]}}